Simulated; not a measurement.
{"formula": "La4OS4Cl2", "space_group": "Cmc2_1", "property": "electric field gradients and quadrupole couplings", "method": {"name": "r²SCAN", "program": "dft", "known_error": "In our tests on 74 crystals, 83 quadrupole couplings of various elements lay typically 10% from the measured ones, and within 25% four times in five, though small ones can be far off."}, "notes": ["The gradients are for atoms at rest. Vzz is the tensor's principal value of largest size. A coupling is the size of eQVzz/h, for the isotope's tabulated quadrupole moment Q (Stone, IAEA, INDC(NDS)-0833, 2021). A site's number counts its element's sites in the structure's order.", "The remaining notes are on the crystal's structure and ground state.", "The gap in r²SCAN is typically 20 to 30% too narrow, by our tests."], "caution": "Some of these results are doubtful; see the notes after them.", "values": {"sites": {"La1": {"Vzz_1e21_V_per_m2": -17.3, "asymmetry": 0.43, "isotope": "139La", "quadrupole_coupling_size_MHz": 86.3, "highest_NQR_line_MHz": 18.1}, "La2": {"Vzz_1e21_V_per_m2": -7.22, "asymmetry": 0.88, "isotope": "139La", "quadrupole_coupling_size_MHz": 36.0, "highest_NQR_line_MHz": 7.07}, "La3": {"Vzz_1e21_V_per_m2": -13.4, "asymmetry": 0.34, "isotope": "139La", "quadrupole_coupling_size_MHz": 67.0, "highest_NQR_line_MHz": 14.2}, "O": {"Vzz_1e21_V_per_m2": 1.23, "asymmetry": 0.2, "isotope": "17O", "quadrupole_coupling_size_MHz": 0.764, "highest_NQR_line_MHz": 0.227}, "S1": {"Vzz_1e21_V_per_m2": 1.99, "asymmetry": 0.65, "isotope": "33S", "quadrupole_coupling_size_MHz": 3.34, "highest_NQR_line_MHz": 1.78}, "S2": {"Vzz_1e21_V_per_m2": -1.34, "asymmetry": 0.92, "isotope": "33S", "quadrupole_coupling_size_MHz": 2.25, "highest_NQR_line_MHz": 1.27}, "S3": {"Vzz_1e21_V_per_m2": 1.45, "asymmetry": 0.23, "isotope": "33S", "quadrupole_coupling_size_MHz": 2.43, "highest_NQR_line_MHz": 1.23}, "Cl": {"Vzz_1e21_V_per_m2": -2.04, "asymmetry": 0.25, "Vzz_axis": "at 79° to its shortest bond (to La)", "isotope": "35Cl", "quadrupole_coupling_size_MHz": 4.04, "highest_NQR_line_MHz": 2.04}}}, "structure": {"cell": {"a": 9.271, "b": 16.351, "c": 7.045}, "sites": [["La", "4a", 0, 0.1808, 0], ["La", "4a", 0, 0.3054, 0.4494], ["La", "8b", 0.2083, 0.1001, 0.4682], ["O", "4a", 0, 0.1676, 0.3463], ["S", "4a", 0, 0.039, 0.7492], ["S", "4a", 0, 0.3675, 0.0711], ["S", "8b", 0.2073, 0.239, 0.7327], ["Cl", "8b", 0.201, 0.4338, 0.5716]], "relaxed_in": "r²SCAN", "starting_structure": "a calculated one from the Materials Project"}, "ground_state": {"method": "r²SCAN", "program": "dft", "energy_above_hull_meV_per_atom": 16, "magnetic_order": "none"}, "notes_on_the_results": {"notes": ["By Löwdin's projections, Cl's p orbital along the axis of Vzz holds 1.85 electrons, and the two across it 1.79 each on average. These counts move charge from anions to cations, so they compare only between sites with like neighbours, and to about 0.03 electron. In our tests an imbalance of under 0.2 electron followed the gradient poorly.", "Where the asymmetry is near 1, Vzz's sign and axis say little."]}, "run_times": {"this_property": ["r²SCAN single point with electric field gradients (22 atoms, 80 k-points): 18 s on 16 vCPUs (Intel Xeon).", "r²SCAN single point (22 atoms, 80 k-points): 16 s on 16 vCPUs (AMD EPYC).", "Together these used 9.1 vCPU-minutes."]}}